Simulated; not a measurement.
{"formula": "Ca2AgSn", "space_group": "P4/mmm", "property": "Bader charges", "method": {"name": "r²SCAN, with Bader's analysis of the density", "program": "our DFT code", "known_error": "In our tests on over 100 crystals, our DFT code's and VASP's mean charges of an element differed by 0.01 e in the median, and by about 0.3 e at most, in perchlorates, where our DFT code's match a calculation with all the electrons."}, "notes": ["A Bader charge is not an oxidation state: in a salt it's usually smaller, and in an alloy it also counts how the atoms share the space.", "Our own script averages the atoms' charges, and gives any maximum of the density on a bond between two like atoms of a non-metal or metalloid to those atoms.", "Electrons between the atoms, as in an electride, count as an atom's unless the density has a maximum there.", "The values leave out spin–orbit coupling."], "caution": "The crystal's structure or ground state is in some doubt; see the notes after the results.", "structure": {"cell": {"a": 5.411, "c": 3.63}, "sites": [["Ca", "2e", 0, 0.5, 0.5], ["Ag", "1a", 0, 0, 0], ["Sn", "1c", 0.5, 0.5, 0]], "relaxed_in": "r²SCAN", "starting_structure": "a calculated one from the Alexandria database"}, "values": {"mean_charges_e": {"Ca": 1.34, "Ag": -1.09, "Sn": -1.59}, "mean_basin_volumes_Å3": {"Ca": 15.1, "Ag": 34.1, "Sn": 42.1}}, "ground_state": {"method": "r²SCAN", "program": "our DFT code", "energy_above_hull_meV_per_atom": 58, "magnetic_order": "none"}, "notes_on_the_results": {"notes": ["The remaining notes are on the crystal's structure and ground state.", "Another structure of this formula, one from the Materials Project in space group Fm-3m, lies 33 meV per atom below the crystal."]}, "run_times": {"this_property": ["Our DFT code, r²SCAN single point with Bader charges (4 atoms, 1,944 k-points): 12 s on 4 vCPUs (AMD EPYC)."]}}